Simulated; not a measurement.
{"formula": "CoPt12Cu3", "space_group": "P4/mmm", "property": "magnetic moments under pressure", "method": {"name": "r²SCAN, from cells of slightly less and more volume with the shape and atoms relaxed, at 0 K", "program": "dft", "known_error": "In our tests of r²SCAN on three strongly magnetic metals, the net moment's fall with pressure was within 12% of the measured one in two of them, but three times too small in YFe₂, and in 29 crystals whose d ln m/d ln V was 1 or more, another meta-GGA found no magnetic order in half, and typically differed by a factor of two in the rest."}, "notes": ["The values leave out spin–orbit coupling.", "The remaining notes are on the crystal's structure and ground state.", "r²SCAN puts the magnetic metals Cr, Fe and Co too low in energy beside many of their compounds, so one that has been made can seem unstable, most of all where that element is among its competing phases.", "r²SCAN can give a metal moments that are too large, or that the real one lacks, and can choose the wrong order."], "values": {"log_moment_slope_with_log_volume": 0.36, "hydrostatic_bulk_modulus_GPa": 245}, "structure": {"cell": {"a": 3.863, "c": 15.48}, "sites": [["Co", "1a", 0, 0, 0], ["Pt", "1c", 0.5, 0.5, 0], ["Pt", "1d", 0.5, 0.5, 0.5], ["Pt", "2h", 0.5, 0.5, 0.25], ["Pt", "4i", 0, 0.5, 0.1249], ["Pt", "4i", 0, 0.5, 0.3751], ["Cu", "1b", 0, 0, 0.5], ["Cu", "2g", 0, 0, 0.2507]], "relaxed_in": "r²SCAN", "starting_structure": "a calculated one from the Alexandria database"}, "ground_state": {"method": "r²SCAN", "program": "dft", "energy_above_hull_meV_per_atom": 1, "magnetic_order": "antiferromagnetic"}, "notes_on_the_results": {"notes": ["With 2% less and more volume (steps of 0.02 in ln V), and the shape and atoms relaxed, in the same magnetic order, the pressure changes by +5.16 and −4.63 GPa, which is a bulk modulus of 245 GPa. Each 1% of volume changes a by 0.32% and c by 0.35%.", "The integral of the spin density's size, which is 0.17 μB per atom, changes by −0.75% when squeezed and by +0.68% when stretched, so d ln m/d ln V is 0.36."]}, "run_times": {"this_property": ["r²SCAN relaxation in a fixed cell, 6 runs (32 atoms, 200 k-points, spin-polarised): from 97 s (1 step) to 4.0 min (2 steps) on 16 vCPUs (Intel Xeon), summing to 20 min."]}}